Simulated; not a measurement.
{"formula": "Sc5Pt4Cu", "space_group": "P4/mmm", "property": "electric field gradients and quadrupole couplings", "method": {"name": "r²SCAN", "program": "dft", "known_error": "These runs use's own PAW data, which differ from the ground state's."}, "notes": ["The gradients are for atoms at rest. Vzz is the tensor's principal value of largest size. A coupling is the size of eQVzz/h, for the isotope's tabulated quadrupole moment Q (Stone, IAEA, INDC(NDS)-0833, 2021). A site's number counts its element's sites in the structure's order.", "Spin–orbit coupling is left out, which can move the gradients at and beside Pt. In our tests it moved some heavy elements' by next to nothing, and Bi's in Bi₂Se₃ by over half."], "caution": "Some of these results are doubtful; see the notes after them.", "structure": {"cell": {"a": 3.304, "c": 16.082}, "sites": [["Sc", "1a", 0, 0, 0], ["Sc", "2g", 0, 0, 0.2006], ["Sc", "2g", 0, 0, 0.4011], ["Pt", "2h", 0.5, 0.5, 0.0998], ["Pt", "2h", 0.5, 0.5, 0.3002], ["Cu", "1d", 0.5, 0.5, 0.5]], "relaxed_in": "r²SCAN", "starting_structure": "a calculated one from the Alexandria database"}, "values": {"sites": {"Sc1": {"Vzz_1e21_V_per_m2": 0.69, "asymmetry": 0.0, "isotope": "45Sc", "quadrupole_coupling_size_MHz": 3.68, "highest_NQR_line_MHz": 0.788}, "Sc2": {"Vzz_1e21_V_per_m2": 0.59, "asymmetry": 0.0, "isotope": "45Sc", "quadrupole_coupling_size_MHz": 3.16, "highest_NQR_line_MHz": 0.677}, "Sc3": {"Vzz_1e21_V_per_m2": -0.19, "asymmetry": 0.0, "isotope": "45Sc", "quadrupole_coupling_size_MHz": 0.994, "highest_NQR_line_MHz": 0.213}, "Pt1": {"Vzz_1e21_V_per_m2": -3.44, "asymmetry": 0.0, "Vzz_axis": "along c"}, "Pt2": {"Vzz_1e21_V_per_m2": -2.73, "asymmetry": 0.0, "Vzz_axis": "along c"}, "Cu": {"Vzz_1e21_V_per_m2": 1.4, "asymmetry": 0.0, "isotope": "63Cu", "quadrupole_coupling_size_MHz": 7.43, "highest_NQR_line_MHz": 3.72}}}, "ground_state": {"method": "r²SCAN", "program": "dft", "energy_above_hull_meV_per_atom": 27, "magnetic_order": "none"}, "notes_on_the_results": {"notes": ["By Löwdin's projections in the DFT code, Pt1's d orbitals hold 9.04 electrons, and dxy + dx²−y² − (dxz + dyz)/2 − dz² is +0.02, with z along the axis of Vzz; Pt2's d orbitals hold 9.05 electrons, and dxy + dx²−y² − (dxz + dyz)/2 − dz² is +0.02, with z along the axis of Vzz. These counts move charge from anions to cations, so they compare only between sites with like neighbours, and to about 0.03 electron. A positive imbalance makes Vzz more positive, but uneven p orbitals, which aren't counted, often outweigh it.", "The gradient at Pt1 and Pt2 is what is left of large parts that cancel.", "At Sc1, Sc2, Sc3 and Cu, a coarser mesh of k-points may change the gradient by up to a quarter, or by 0.04 × 10²¹ V/m² where it is small.", "We haven't compared a gradient at Pt1 and Pt2 with measurement, so the known error doesn't cover it."]}, "run_times": {"this_property": ["r²SCAN single point with electric field gradients (10 atoms, 2,352 k-points): 1.7 min on 4 vCPUs (Intel Xeon).", "r²SCAN single point with electric field gradients on a coarser k-mesh as a check (10 atoms, 1,176 k-points): 54 s on 4 vCPUs (Intel Xeon).", "r²SCAN single point (10 atoms, 484 k-points): 25 s on 4 vCPUs (AMD EPYC).", "Together these used 12 vCPU-minutes."]}}